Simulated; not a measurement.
{"what": "Modifying a surface, as before an etch: added F, on bare Pd(111)", "coverage": "24 F atoms in the cell, which is 30.5 per nm², or 2 for each (1×1) cell of the unreconstructed face", "series": "The coverage changes, through 1, 3, 4, 6, 9, 12, 18 and 24 in the cell.", "method": "Plane-wave PAW DFT in our DFT code, with a smooth cutoff centred on 570 eV, a shifted 4×4 mesh, a dipole correction, and Gaussian smearing of 0.2 eV, extrapolated to zero. Slabs and gases were relaxed in r²SCAN+rVV10. RPBE and rev-vdW-DF2 are single points on the r²SCAN+rVV10 structures and lattice, and of those only rev-vdW-DF2 has dispersion. The cell keeps the untreated lattice, so a modified layer can be strained. Energies have no zero-point, thermal or spin–orbit terms, and none is a barrier. Each slab's energy had a search for lower electronic states, spin-polarised ones included. Each gas is the lowest of a few shapes, in each functional's own lowest spin, which needn't be the measured ground state.", "starting_surface": "Pd₆₀, over 78.6 Å². The slab was cut from the bulk crystal, with 5 atomic layers. The lowest 2 are held at the bulk's places.", "search": "Basin hopping with short anneals, on the learned potentials PET-MAD-XS and PET-MAD-S (1.6), which have no spin, tried 20,369 structures, with the added atoms on the surface, in its bonds and beneath it. From the lowest, 400 more were tried on another learned potential. The surface's own atoms could move, but none was added or lost. A structure didn't count if a molecule had come off, if two like added atoms had bonded, if one lay among the held atoms, or if it stood over 6 Å above the starting top. DFT calculated 20 of them and relaxed 1, with PET-MAD-S choosing the optimiser's steps. The lowest in this cell needn't be the real surface's form, nor one that it can reach.", "known_errors": "This kind's check against measurements passed for structures, and missed for energies and levels. In r²SCAN+rVV10, 25 bond lengths of adatoms on metals, Si and Ge were off by a mean 1.3% (0.03 Å), and the commonest site was right in all 30 layers, though for I on Ni(100) the lowest structure was a rebuilt one, and not the measured overlayer. It overbound H, O, Cl and I on metals by a mean 12% of the bond to the free atom (0.41 eV in 14 cases, against a mark of 8%), and by 28% in the four with a halogen. On those 14, rev-vdW-DF2 erred by 12% and RPBE by 5%. They take the lowest calculated coverage, which can be below the measured one. In r²SCAN+rVV10, eight changes of a work function, ionisation energy or electron affinity were off by a mean 38% (0.51 eV, against a mark of 25%), and 11 of 12 measured signs were right. The largest error was 87% (2.6 eV), for O on diamond, where the search found a rebuilt layer that the real surface needn't have. Against nine measured enthalpies of reactions among main-group gases, the bare electronic energies were off by a mean 2% (0.16 eV) in r²SCAN+rVV10, 8% in RPBE, 5% in rev-vdW-DF2 and 2% in HSE06. Against four of tungsten's fluorides, which also lack spin–orbit coupling, r²SCAN+rVV10 overbound by a mean 7% (0.9 eV). Removal energies haven't been checked against measurements, and aren't etch rates. They can jump by several eV between coverages, with how well the hole heals. Of about 1,600 whose remaining atoms another calculation also reached, a fifth were over 10% lower with the rest in its lowest known form. RPBE's removal energies can be far below the others'. In one test each on Si, TiN and HfO₂, relaxing the slabs in RPBE at its own volume raised them by 1, 5 and 19% (up to 0.65 eV), which closed under a fifth of that difference. A second search, twice as hard and from another seed, ended over 0.05 eV a cell above or below the first in 3 of 78 plain overlayers, and in 33 of 76 rebuilt layers. Those 33 differed by a median 3% of the mean reaction energy (0.04 eV), and four by over 10%. On the same structures and one k-point, VASP differed from our DFT code by a mean 0.7% in both 173 reaction energies (0.01 eV) and 100 removal energies (0.03 eV). Lower structures can still have been missed. A rebuilt layer's shift of levels depends on the structure that its search ended in, which all the methods share. In 76 such layers a second search moved it by a mean 22% (0.24 eV) in r²SCAN+rVV10, and by up to 2 eV, with a change of sign. It moved 78 plain overlayers' shifts by a mean 4%, and seven of those by 0.05 to 0.5 eV.", "doubts": ["Some of these results are doubtful; see the notes after them."], "lowest_structure_in_r²SCAN+rVV10": "Back bonds broken in the cell: 53. Added atoms that lie beneath a neighbour: 11. Atoms other than H, N, O, S and halogens that lie over 1.2 Å from the starting places that they best match: 10 Pd (up to 4.3 Å; 7 lifted by over 1.5 Å, and at most 3.7). With so many moved, another matching of the atoms could give far fewer broken and new bonds. New bonds among the surface's own atoms: 1 Pd–Pd.", "reaction_energies_eV (negative is downhill)": [{"reaction": "1/2 F₂(g) → F(surface)", "mean_from_the_starting_surface": {"r²SCAN+rVV10": -2.13, "RPBE": -1.54, "rev-vdW-DF2": -1.83}, "methods_on_its_sign": "they agree", "mean_from_18_to_24_in_the_cell": {"r²SCAN+rVV10": -2.06, "RPBE": -1.48, "rev-vdW-DF2": -1.72}}, {"reaction": "F(g) → F(surface)", "mean_from_the_starting_surface": {"r²SCAN+rVV10": -2.99, "RPBE": -2.52, "rev-vdW-DF2": -3.01}, "methods_on_its_sign": "they agree"}, {"reaction": "HF(g) → F(surface) + 1/2 H₂(g)", "mean_from_the_starting_surface": {"r²SCAN+rVV10": 0.69, "RPBE": 1.16, "rev-vdW-DF2": 0.88}, "methods_on_its_sign": "they agree"}], "taking_off_an_atom": {"about": "The energy to take one atom of the surface into the gas, alone or with ligands from within 5 Å. PET-MAD-S ranked up to 12 unlike atoms that have enough within that reach, mostly with only their own and the nearest others, and DFT relaxed what the easiest of those left behind. That had no further search, so each value is an upper bound on its reaction's energy in this cell. A lone atom was taken from a modified site. Bonds and moves are net changes, since a like atom can drop into the hole. Only these products were tried.", "from_this_surface": [{"leaves_as": "Pd(g)", "its_unpaired_electrons_in_r²SCAN+rVV10": 0, "energy_eV": {"r²SCAN+rVV10": 4.34, "RPBE": 2.66, "rev-vdW-DF2": 3.7}, "methods_on_the_sign": "they agree", "bonds_cut": {"Pd–Pd": 2, "Pd–F": 3}, "net_bonds_gained_by_the_rest": {"Pd–F": 1}, "atoms_tried": 12, "largest_move_of_the_rest_Å": 1.19, "doubts": ["Some of these results are doubtful; see the notes after them."], "notes_on_the_results": {"doubts": ["It's magnetic in r²SCAN+rVV10 (24.0 μB over all atoms) but hardly or not at all in rev-vdW-DF2, so that may be r²SCAN's known excess of magnetism."]}}, {"leaves_as": "PdF₂(g)", "its_unpaired_electrons_in_r²SCAN+rVV10": 2, "energy_eV": {"r²SCAN+rVV10": 3.74, "RPBE": 1.89, "rev-vdW-DF2": 3.23}, "methods_on_the_sign": "they agree", "bonds_cut": {"Pd–Pd": 2, "Pd–F": 4}, "its_ligands": "It had 2 of its 2 ligands already.", "atoms_tried": 12, "largest_move_of_the_rest_Å": 0.44, "doubts": ["Some of these results are doubtful; see the notes after them."], "notes_on_the_results": {"doubts": ["It's magnetic in r²SCAN+rVV10 (25.5 μB over all atoms) but hardly or not at all in rev-vdW-DF2, so that may be r²SCAN's known excess of magnetism."]}}], "from_the_starting_surface": [{"leaves_as": "Pd(g)", "its_unpaired_electrons_in_r²SCAN+rVV10": 0, "energy_eV": {"r²SCAN+rVV10": 5.48, "RPBE": 3.9, "rev-vdW-DF2": 4.99}, "methods_on_the_sign": "they agree", "bonds_cut": {"Pd–Pd": 9}, "atoms_tried": 1, "largest_move_of_the_rest_Å": 0.06, "doubts": ["Some of these results are doubtful; see the notes after them."], "notes_on_the_results": {"doubts": ["It's magnetic in r²SCAN+rVV10 (23.8 μB over all atoms) but hardly or not at all in RPBE, so that may be r²SCAN's known excess of magnetism.", "In r²SCAN+rVV10 the program warned of: unconfirmed state.", "In RPBE the program warned of: unconfirmed state.", "In rev-vdW-DF2 the program warned of: unconfirmed state."]}}]}, "the_modified_layer": {"about": "All in r²SCAN+rVV10, as means over each group. For the surface's own atoms, two numbers are the values before and after the modification. Bonds are judged by distance. A back bond joins two of the starting surface's atoms, other than H and terminal groups, and counts as broken once it's 25% longer or another atom has gone into it. ICOHP (more negative for a stronger covalent bond, and not a bond energy) and the bond order ICOBI come from our DFT code's own, still provisional projection, and compare only between bonds of the same elements. Bader's charges are left out where their basins are in doubt. Löwdin's depend on the projection, and show only trends.", "added_atoms": [{"atoms": "12 F, bonded to 2 Pd", "height_over_those_Å": 0.71, "Bader_charge_e": -0.59, "Löwdin_charge_e": -0.5, "F–Pd": {"length_Å": 2.019, "range_Å": [1.94, 2.33], "ICOHP_eV": -2.38, "ICOBI": 0.32}}, {"atoms": "7 F, bonded to 2 Pd, with at least one of those over 0.6 Å above it", "height_over_those_Å": -0.25, "Bader_charge_e": -0.61, "Löwdin_charge_e": -0.51, "F–Pd": {"length_Å": 2.008, "range_Å": [1.96, 2.14], "ICOHP_eV": -2.38, "ICOBI": 0.3}}, {"atoms": "4 F, bonded to 3 Pd, with at least one of those over 0.6 Å above it", "height_over_those_Å": 0.06, "Bader_charge_e": -0.63, "Löwdin_charge_e": -0.53, "F–Pd": {"length_Å": 2.122, "range_Å": [1.97, 2.22], "ICOHP_eV": -1.6, "ICOBI": 0.19}}, {"atoms": "1 F, bonded to 3 Pd", "height_over_those_Å": 0.37, "Bader_charge_e": -0.63, "Löwdin_charge_e": -0.52, "F–Pd": {"length_Å": 2.158, "range_Å": [1.99, 2.31], "ICOHP_eV": -1.55, "ICOBI": 0.2}}], "lowest_and_highest_added_atom_over_the_starting_top_Å": [-0.27, 4.31], "mean_distance_to_the_nearest_like_added_atom_Å": {"F": 2.67}, "the_surface's_atoms": [{"atoms": "7 Pd, bonded to 1 F of the added atoms", "rise_Å": -0.03, "Bader_charge_e": [0.03, 0.17], "change_of_Löwdin_charge_e": 0.12, "size_of_the_Hirshfeld_moment_μB": [0.44, 0.52], "back_bonds_an_atom": {"before": 12.0, "kept": 9.7, "broken": 2.3}, "kept_back_bonds": {"to": "Pd", "length_Å": [2.75, 2.787], "ICOHP_eV": [-0.86, -0.85], "ICOBI": [0.142, 0.152]}}, {"atoms": "2 Pd, bonded to 3 F of the added atoms", "rise_Å": 0.83, "Bader_charge_e": [-0.04, 0.85], "change_of_Löwdin_charge_e": 0.72, "size_of_the_Hirshfeld_moment_μB": [0.35, 0.09], "back_bonds_an_atom": {"before": 9.0, "kept": 3.0, "broken": 6.0}, "kept_back_bonds": {"to": "Pd", "length_Å": [2.752, 2.767], "ICOHP_eV": [-0.94, -1.07], "ICOBI": [0.175, 0.277]}}, {"atoms": "3 Pd, bonded to 4 F of the added atoms", "rise_Å": 0.48, "Bader_charge_e": [-0.04, 1.07], "change_of_Löwdin_charge_e": 0.89, "size_of_the_Hirshfeld_moment_μB": [0.35, 0.35], "back_bonds_an_atom": {"before": 9.0, "kept": 4.0, "broken": 5.0}, "kept_back_bonds": {"to": "Pd", "length_Å": [2.757, 3.15], "ICOHP_eV": [-0.86, -0.31], "ICOBI": [0.162, 0.062]}}, {"atoms": "7 lifted Pd, bonded to 4 F of the added atoms", "rise_Å": 2.97, "Bader_charge_e": [-0.04, 1.12], "change_of_Löwdin_charge_e": 0.94, "size_of_the_Hirshfeld_moment_μB": [0.35, 0.22], "back_bonds_an_atom": {"before": 9.0, "kept": 1.6, "broken": 7.4, "new": {"Pd": 0.3}}, "kept_back_bonds": {"to": "Pd", "length_Å": [2.751, 2.934], "ICOHP_eV": [-0.96, -0.6], "ICOBI": [0.18, 0.15]}}], "broken_back_bonds_in_the_cell": 53, "the_cell's_net_and_summed_absolute_moments_μB": {"before": [24.22, 24.2], "after": [20.44, 24.2]}}, "levels_eV": {"work_function_before_and_after": {"r²SCAN+rVV10": [5.26, 6.81], "RPBE": [5.03, 6.32], "rev-vdW-DF2": [5.5, 6.7]}, "its_change": {"r²SCAN+rVV10": 1.55, "RPBE": 1.29, "rev-vdW-DF2": 1.2}}, "other_structures": {"others_that_r²SCAN+rVV10_relaxed_to_within_0.01_to_0.2_eV_a_cell": 0}, "structure": {"about": "Relaxed in r²SCAN+rVV10, in Cartesian Å, and without its 36 deepest atoms.", "cell": [[9.529, 0.0, 0.0], [-4.765, 8.253, 0.0], [0.0, 0.0, 28.0]], "added": ["F -1.22 7.73 15.29", "F 2.86 2.21 15.18", "F 7.44 2.05 15.10", "F -1.25 4.71 15.09", "F 3.55 7.52 14.89", "F 3.72 4.81 14.73", "F 1.07 6.84 14.19", "F -3.46 6.99 14.12", "F 1.17 3.96 14.05", "F 0.35 1.32 13.90", "F 5.06 1.23 13.86", "F 6.03 3.99 13.59", "F -1.30 7.62 12.34", "F 7.17 1.92 12.18", "F 2.40 1.97 12.16", "F 3.57 7.66 12.01", "F 3.45 4.98 11.78", "F 0.79 3.99 10.96", "F -3.69 6.73 10.95", "F 1.13 6.71 10.88", "F 4.90 1.03 10.88", "F 0.26 1.17 10.82", "F 5.81 3.81 10.72", "F -1.31 5.64 10.71"], "others": ["Pd 2.01 0.48 14.66", "Pd 6.69 0.32 14.53", "Pd -0.46 3.01 14.49", "Pd 4.41 3.04 14.27", "Pd -1.31 6.16 13.73", "Pd 3.67 6.21 13.36", "Pd 0.98 5.42 12.60", "Pd -2.44 4.80 12.08", "Pd 1.84 0.20 11.54", "Pd -0.80 2.92 11.53", "Pd 6.61 0.20 11.45", "Pd 4.02 2.96 11.38", "Pd 3.20 2.76 8.79", "Pd -1.56 2.76 8.79", "Pd 3.16 0.02 8.78", "Pd 5.55 6.88 8.76", "Pd 7.93 0.01 8.76", "Pd 3.19 5.51 8.76", "Pd 0.83 4.12 8.74", "Pd 0.81 1.39 8.69", "Pd 0.80 6.87 8.69", "Pd 5.57 1.38 8.69", "Pd -1.58 5.50 8.64", "Pd 5.56 4.13 8.63"]}, "notes_on_the_results": {"doubts": ["It's magnetic in r²SCAN+rVV10 (24.2 μB over all atoms) but hardly or not at all in rev-vdW-DF2, so that may be r²SCAN's known excess of magnetism.", "In r²SCAN+rVV10 the program warned of: unconfirmed state.", "In RPBE the program warned of: unconfirmed state.", "In rev-vdW-DF2 the program warned of: unconfirmed state.", "Of the starting surface: It's magnetic in r²SCAN+rVV10 (24.2 μB over all atoms) but hardly or not at all in RPBE, so that may be r²SCAN's known excess of magnetism."]}, "run_times": ["r²SCAN+rVV10 relaxation of the starting surface in our DFT code, with other functionals' single points (60 atoms): 1,795 s on 16 vCPUs (AMD EPYC).", "r²SCAN+rVV10 relaxations of a gas in our DFT code, with other functionals' single points, 6 runs (1 to 3 atoms): 29 to 1,939 s each on 8 vCPUs (AMD EPYC, Intel Xeon).", "relaxations with the treatment undone, on the learned potential PET-MAD-S (1.6): 23 s on 32 vCPUs (AMD EPYC 9755).", "r²SCAN+rVV10 relaxations of the surfaces that products leave behind, in our DFT code, with other functionals' single points, 2 runs (59 to 83 atoms): 1,076 to 9,025 s each on 32 vCPUs (AMD EPYC).", "basin hopping on the learned potentials PET-MAD-XS and PET-MAD-S (1.6), 2 runs (84 atoms): 1,971 to 2,164 s each on 16 vCPUs (AMD EPYC, Intel Xeon).", "random changes to structures, with no calculation, 2 runs: 8 s each on 4 vCPUs (AMD EPYC).", "relaxations with a learned potential, and not DFT, 2 runs (84 atoms): 14 to 32 s each on one shared H100.", "r²SCAN+rVV10 relaxations of a coverage's candidates in our DFT code, with other functionals' single points (84 atoms): 7,787 s on 32 vCPUs (AMD EPYC)."]}